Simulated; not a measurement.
{"formula": "Hf3GeO8", "space_group": "I-42m", "property": "dielectric response", "method": {"name": "r²SCAN perturbation theory, at 0 K", "program": "dft", "known_error": "In our tests against measurements, in r²SCAN, electronic permittivities under 5, in transition metals' compounds, were typically 10% off (4 crystals), and static ones from 20 to 40 were 16% off (20, mostly measured at room temperature)."}, "notes": ["The indices and the reflectance, at normal incidence, hold well below the gap and above the vibrations, and the polarisability is by Clausius and Mossotti's relation. A single permittivity is a mean over directions, and the single index and the reflectance follow from the mean electronic permittivity. The principal indices are listed lowest first, and the birefringence is their spread.", "Tensors have x along a and y in the plane of a and b, and a Born tensor is that of the atom at its site's listed position, with a row for each direction of the field. An element's sites are numbered in the structure's order.", "The listed frequencies are harmonic, at Γ and transverse, with each degenerate set given once. Stability away from Γ wasn't calculated.", "The static permittivity is for a cell that keeps its shape, so it leaves out any part from a piezoelectric strain.", "The values leave out spin–orbit coupling.", "The remaining notes are on the crystal's structure and ground state.", "The gap in r²SCAN is typically 20 to 30% too narrow, by our tests."], "structure": {"cell": {"a": 4.984, "c": 10.441}, "sites": [["Hf", "2a", 0, 0, 0], ["Hf", "4d", 0, 0.5, 0.25], ["Ge", "2b", 0, 0, 0.5], ["O", "8i", 0.1966, 0.1966, 0.1599], ["O", "8i", 0.2148, 0.2148, 0.4113]], "relaxed_in": "r²SCAN", "starting_structure": "a calculated one from the Materials Project"}, "values": {"static_permittivity": 22.2, "electronic_permittivity": 4.52, "ionic_permittivity": 17.7, "refractive_index": 2.13, "principal_refractive_indices": [2.074, 2.152, 2.152], "birefringence": 0.078, "reflectance_below_the_gap": 0.13, "electronic_polarisability_Å3_per_formula_unit": 16.7, "static_permittivity_tensor": [[25.8, 0, 0], [0, 25.8, 0], [0, 0, 15.0]], "electronic_permittivity_tensor": [[4.63, 0, 0], [0, 4.63, 0], [0, 0, 4.3]], "born_charges_e": [{"site": "Hf1", "mean": 5.2, "tensor": [[4.97, 0, 0], [0, 4.97, 0], [0, 0, 5.65]]}, {"site": "Hf2", "mean": 5.23, "tensor": [[5.61, 0.04, 0], [-0.04, 5.61, 0], [0, 0, 4.46]]}, {"site": "Ge", "mean": 3.79, "tensor": [[3.92, 0, 0], [0, 3.92, 0], [0, 0, 3.55]]}, {"site": "O1", "mean": -2.59, "tensor": [[-2.7, 0.82, -0.49], [0.82, -2.7, -0.49], [-0.43, -0.43, -2.39]]}, {"site": "O2", "mean": -2.27, "tensor": [[-2.33, -0.38, 0.03], [-0.38, -2.33, 0.03], [0.09, 0.09, -2.15]]}], "infrared_active_frequencies_cm-1": [110, 174, 191, 201, 234, 237, 268, 383, 425, 482, 508, 569, 571, 732, 760], "permittivity_that_each_adds": [4.9, 0.21, 2.98, 3.16, 0.13, 0.24, 2.14, 0.68, 0.64, 0.85, 0.08, 1.5, 0.1, 0.01, 0.05], "other_optical_frequencies_cm-1": [89, 178, 343, 349, 370, 616, 670, 724, 771], "highest_polar_longitudinal_frequency_cm-1": 795}, "ground_state": {"method": "r²SCAN", "program": "dft", "energy_above_hull_meV_per_atom": 12, "magnetic_order": "none"}, "notes_on_the_results": {"notes": ["Of the 17.7 that the ions add to the mean permittivity, 4.90 comes from the vibration at 110 cm⁻¹ (kinetic energy 72% Hf and 23% O), 3.16 from that at 201 cm⁻¹ (70% Hf and 30% O) and 2.98 from that at 191 cm⁻¹ (55% Hf and 44% O). The polar vibrations' mean frequency, weighted by what each adds and taken over inverse squares, is 168 cm⁻¹.", "The lowest optical vibration's kinetic energy is 91% Hf, and the highest one's 100% O."]}, "run_times": {"this_property": ["r²SCAN DFPT Γ-point phonons, permittivity and Born charges with their ground state (12 atoms, 75 k-points, 144-point k-mesh for the field's response in a reduced basis): 3.2 min on 16 vCPUs (AMD EPYC)."]}}